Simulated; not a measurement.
{"material": "Tb on CdTe(001)", "family": "semiconductors under one contact", "design": {"semiconductor": "CdTe", "face": "(001)", "contact": "Tb"}, "name": "Tb on CdTe(001)", "semiconductor": "CdTe", "semiconductor_face": "(001)", "contact": "Tb", "contact_structure": "hcp", "contact_space_group": "P6_3/mmc", "spin": "none, so any magnetic order is left out", "terminating_element": null, "segregated_element": null, "method": "Periodic cells of alternating semiconductor and contact, each with two interfaces and its own orientation of the contact, which takes the strain. The learned potential PET-MAD chose each cell's endings and arrangement. Our DFT code then relaxed all but the semiconductor's middle in r²SCAN (PAW, 480 eV). A barrier joins r²SCAN's Fermi level to the bulk's HSE06 band edges through the electrostatic potential in that middle, with spin–orbit coupling in the valence edge. It and the interface energy are means of the cell's two interfaces. The interface energy is against the bulk semiconductor and the strained contact, whose strain energy is the learned potential's, at the chemical potentials given, which are in the middle of any range that is left free, and against the pure element for any added atoms. That with no reservoir has each cell at the potentials that favour it least, of those that the two crystals allow. A relaxation has settled once its forces are under 0.12 eV/Å and the next step promises under 0.03 eV, or once they are under 0.35 eV/Å and two steps have gained under 0.03 eV.", "check_against_measurements": {"summary": "The calculated electron barriers were compared with 84 published values, for cleanly laid metals and a few silicides on 16 semiconductors, and their difference between two semiconductors under one contact was 0.42 eV off (root mean square), or 0.38 eV without two partly finished cases. Diamond, SiC, GaN and ZnO were then set aside, as their barriers had been 0.6 to 1.2 eV off in separate checks of changing the contact, and on the other eleven it was 0.30 eV off, against 0.58 eV for predicting none, with barriers that were 0.16 eV too low on average, and nearly 0.4 eV on ZnS, ZnTe and CdTe. The difference between two contacts on one III–V crystal was worse than predicting none, and so was that between two nitrides or other such compounds on Si or Ge. On Ge, counting a later comparison, six of the seven contacts that were calculated under 0.35 eV measure 0.49 to 0.60. The ordered alloys, InAs, GaSb, AlSb, AlP, BP, BAs, BeTe, CdSe, the polar faces of CdS, compound contacts on any of these but Si and Ge, hole barriers, interface energies and the effect of changing the face are unchecked.", "properties": {"electron barrier": {"bar": "missed, with an error in a change of 0.42 eV, against a bar of 0.40 and 1.50 for predicting no change, once two partly finished cases are counted", "least_change_taken_as_resolved": "0.45 eV"}}, "failed": {"a barrier's change between two contacts on one III–V crystal": "an error in a change of 0.22 eV, against a bar of 0.40 and 0.17 for predicting no change", "a barrier's change between two nitrides or other such compounds on Si or Ge": "an error in a change of 0.36 eV, against a bar of 0.40 and 0.26 for predicting no change"}}, "known_limit": "Where our DFT code holds a lanthanide's 4f shell in the core, it uses pslibrary's PAW files with an added f projector. That projector was set by agreement with VASP, so a repeat in VASP isn't wholly independent.", "notes": ["the 4f electrons of Tb are held in the core, as for a trivalent atom", "every interface is clean and at 0 K; the search lets the outer 3 to 4 Å of each crystal mix, which for a reactive metal can take up most or all of the contact, as that may be only 11 Å thick", "the search is short and can miss the lowest arrangement, and the barriers have no image lowering or band bending", "the k-mesh is shifted to leave out the zone's centre, so states at a band's very edge aren't sampled; a negative barrier means that the Fermi level lies in the band, and its size is rough", "VASP supplied the band edges' small steps from the k-mesh to the true extrema, and the spin–orbit shift", "the learned potential was given Y in place of Tb"], "caution": "Some of these results are doubtful; see the notes after them.", "electron_barrier_eV": 0.12, "hole_barrier_eV": 1.13, "hse06_band_gap_eV": 1.24, "interface_energy_J_per_m2": -1.71, "interface_energy_with_no_reservoir_J_per_m2": -1.37, "values_are": "means over the cells", "cells_without_a_result": 0, "barrier_standard_error_eV": 0.16, "barrier_standard_error_is": "from the difference between a cell's two interfaces", "chemical_potentials_against_the_elements_eV": {"Cd": -0.57, "Te": -0.57, "Tb": 0.0}, "cells": [{"contact_face": "(0001)", "contact_strains_percent": [3.7, -0.2], "area_angstrom2": 107.6, "formula": "Cd35Tb45Te43", "electron_barrier_eV": 0.12, "hole_barrier_eV": 1.13, "interface_energy_J_per_m2": -1.71, "rough_electron_barriers_at_the_semiconductors_upper_and_lower_faces_from_the_field_in_its_middle_eV": [-0.04, 0.28], "depth_of_the_deepest_atom_whose_bonding_differs_from_the_bulks_angstrom": 3.4, "k_mesh": [4, 2, 1], "largest_force_eV_per_angstrom": 0.048, "relaxation_settled": true, "thickest_mixed_layer_angstrom": 3.8, "contact_atoms": 45, "contact_atoms_over_3.6_angstrom_from_the_semiconductors": 11, "structure_from_the_learned_potential": {"lattice_angstrom": [[4.639, 4.639, 0.0], [-13.917, 9.278, 0.0], [2.573, -2.468, 38.115]], "species": ["Tb", "Tb", "Tb", "Tb", "Tb", "Tb", "Tb", "Tb", "Tb", "Te", "Te", "Tb", "Cd", "Te", "Tb", "Tb", "Tb", "Tb", "Tb", "Tb", "Te", "Te", "Te", "Tb", "Cd", "Cd", "Te", "Tb", "Cd", "Cd", "Te", "Te", "Te", "Te", "Te", "Cd", "Cd", "Cd", "Cd", "Cd", "Te", "Te", "Te", "Te", "Te", "Cd", "Cd", "Cd", "Cd", "Cd", "Te", "Te", "Te", "Te", "Te", "Cd", "Cd", "Cd", "Cd", "Cd", "Te", "Te", "Te", "Te", "Te", "Cd", "Cd", "Cd", "Cd", "Cd", "Te", "Te", "Te", "Te", "Te", "Cd", "Cd", "Cd", "Cd", "Cd", "Te", "Te", "Te", "Te", "Te", "Tb", "Cd", "Tb", "Cd", "Tb", "Te", "Cd", "Cd", "Te", "Tb", "Cd", "Tb", "Tb", "Tb", "Tb", "Te", "Tb", "Te", "Te", "Te", "Tb", "Tb", "Tb", "Tb", "Tb", "Tb", "Tb", "Tb", "Tb", "Tb", "Tb", "Tb", "Tb", "Tb", "Tb", "Tb", "Tb", "Tb"], "cartesian_positions_angstrom": [[-10.639, 11.842, -16.658], [0.86, 5.709, -16.664], [-11.822, 8.406, -16.451], [-1.832, 8.232, -16.548], [-2.853, 4.648, -16.457], [-8.07, 9.325, -16.345], [-0.476, 2.065, -16.42], [-4.521, 10.592, -16.352], [-5.353, 7.08, -16.203], [-12.394, 10.65, -14.24], [-0.473, 4.549, -14.154], [2.978, 4.244, -14.037], [-5.046, 4.732, -13.978], [-8.547, 11.5, -13.962], [-3.092, 2.604, -13.342], [-10.15, 8.753, -13.254], [-2.621, 6.795, -13.25], [-7.537, 6.388, -13.259], [-6.178, 9.516, -13.168], [0.252, 2.406, -11.56], [-3.29, 8.926, -11.162], [2.494, 4.852, -11.17], [-2.149, 4.539, -11.038], [-9.01, 12.088, -10.904], [-5.647, 11.171, -10.701], [-5.705, 7.371, -10.897], [-11.49, 9.708, -10.67], [-5.048, 4.329, -10.382], [-8.106, 8.942, -10.616], [-0.006, 4.687, -8.994], [0.071, 2.075, -8.27], [-4.769, 6.513, -8.296], [-9.178, 7.352, -8.245], [-0.017, 7.177, -8.002], [-9.149, 11.691, -8.079], [-6.787, 11.623, -6.556], [-2.5, 6.965, -6.544], [-6.978, 6.94, -6.561], [2.405, 2.286, -6.566], [-2.165, 2.319, -6.509], [-11.598, 9.278, -4.92], [-2.32, 9.278, -4.92], [-6.959, 9.278, -4.92], [2.32, 4.639, -4.92], [-2.32, 4.639, -4.92], [-4.639, 9.278, -3.28], [0.0, 4.639, -3.28], [-4.639, 4.639, -3.28], [-9.278, 9.278, -3.28], [0.0, 0.0, -3.28], [-9.278, 6.959, -1.64], [0.0, 6.959, -1.64], [-4.639, 6.959, -1.64], [-9.278, 11.598, -1.64], [0.0, 2.32, -1.64], [-2.32, 6.959, 0.0], [2.32, 2.32, 0.0], [-2.32, 2.32, 0.0], [-6.959, 6.959, 0.0], [-6.959, 11.598, 0.0], [-2.32, 9.278, 1.64], [2.32, 4.639, 1.64], [-2.32, 4.639, 1.64], [-6.959, 9.278, 1.64], [-11.598, 9.278, 1.64], [0.0, 4.639, 3.28], [-9.278, 9.278, 3.28], [0.0, 0.0, 3.28], [-4.639, 4.639, 3.28], [-4.639, 9.278, 3.28], [0.0, 6.959, 4.92], [-9.278, 11.598, 4.92], [0.0, 2.32, 4.92], [-4.639, 6.959, 4.92], [-9.278, 6.959, 4.92], [2.31, 2.563, 6.469], [-6.961, 6.82, 6.688], [-6.944, 11.717, 6.501], [-2.306, 2.18, 6.513], [-2.341, 6.831, 6.492], [-11.689, 9.512, 8.02], [-2.06, 4.498, 8.14], [-6.989, 9.442, 8.113], [-2.35, 8.911, 8.364], [2.58, 4.645, 8.548], [-4.716, 9.508, 10.129], [-0.014, 5.027, 10.303], [-2.32, 2.55, 10.364], [-11.113, 11.261, 10.34], [-8.695, 13.389, 10.352], [-5.955, 6.81, 10.451], [-8.14, 10.142, 10.699], [-3.101, 6.023, 10.791], [-10.041, 7.748, 10.956], [-5.692, 3.928, 11.428], [0.219, 2.112, 11.927], [2.204, 4.234, 12.736], [-7.384, 7.529, 13.003], [-10.228, 10.075, 13.063], [-1.399, 5.027, 13.068], [-3.844, 9.244, 13.209], [-6.524, 10.965, 13.356], [-3.36, 2.433, 13.462], [-8.756, 13.123, 13.548], [-4.726, 5.612, 13.829], [-0.192, 2.046, 15.226], [-1.793, 8.151, 15.586], [-10.605, 12.235, 15.98], [-8.133, 9.544, 16.035], [0.668, 5.444, 16.011], [-9.029, 6.073, 16.076], [-5.478, 7.266, 16.177], [-11.574, 8.658, 16.08], [-2.87, 4.485, 16.105], [-4.991, 4.901, 18.855], [-1.428, 6.091, 18.811], [-7.578, 7.492, 18.878], [-3.947, 8.577, 18.867], [-10.131, 10.193, 18.829], [-6.562, 11.226, 18.851], [1.166, 3.476, 18.734], [-13.738, 9.327, 18.623], [-2.344, 2.467, 18.753]]}, "structure_relaxed_in_r2scan": {"lattice_angstrom": [[4.639, 4.639, 0.0], [-13.917, 9.278, 0.0], [2.619, -2.446, 38.007]], "species": ["Tb", "Tb", "Tb", "Tb", "Tb", "Tb", "Tb", "Tb", "Tb", "Te", "Te", "Tb", "Cd", "Te", "Tb", "Tb", "Tb", "Tb", "Tb", "Tb", "Te", "Te", "Te", "Tb", "Cd", "Cd", "Te", "Tb", "Cd", "Cd", "Te", "Te", "Te", "Te", "Te", "Cd", "Cd", "Cd", "Cd", "Cd", "Te", "Te", "Te", "Te", "Te", "Cd", "Cd", "Cd", "Cd", "Cd", "Te", "Te", "Te", "Te", "Te", "Cd", "Cd", "Cd", "Cd", "Cd", "Te", "Te", "Te", "Te", "Te", "Cd", "Cd", "Cd", "Cd", "Cd", "Te", "Te", "Te", "Te", "Te", "Cd", "Cd", "Cd", "Cd", "Cd", "Te", "Te", "Te", "Te", "Te", "Tb", "Cd", "Tb", "Cd", "Tb", "Te", "Cd", "Cd", "Te", "Tb", "Cd", "Tb", "Tb", "Tb", "Tb", "Te", "Tb", "Te", "Te", "Te", "Tb", "Tb", "Tb", "Tb", "Tb", "Tb", "Tb", "Tb", "Tb", "Tb", "Tb", "Tb", "Tb", "Tb", "Tb", "Tb", "Tb", "Tb"], "cartesian_positions_angstrom": [[-10.67, 11.688, -16.554], [0.824, 5.809, -16.704], [-11.817, 8.367, -16.436], [-1.855, 8.246, -16.57], [-2.89, 4.676, -16.406], [-8.059, 9.276, -16.357], [-0.465, 2.16, -16.428], [-4.528, 10.555, -16.379], [-5.339, 7.062, -16.244], [-12.486, 10.629, -14.223], [-0.47, 4.601, -14.214], [2.874, 4.207, -14.212], [-5.038, 4.737, -13.928], [-8.579, 11.461, -13.964], [-2.993, 2.641, -13.383], [-10.183, 8.746, -13.262], [-2.583, 6.825, -13.279], [-7.568, 6.437, -13.341], [-6.163, 9.528, -13.151], [0.294, 2.435, -11.54], [-3.321, 9.049, -11.154], [2.49, 4.858, -11.262], [-2.122, 4.555, -11.025], [-9.043, 12.055, -10.927], [-5.72, 11.094, -10.617], [-5.608, 7.305, -10.997], [-11.501, 9.691, -10.677], [-5.046, 4.285, -10.374], [-8.026, 8.868, -10.731], [0.061, 4.697, -9.066], [0.074, 2.075, -8.276], [-4.749, 6.516, -8.301], [-9.2, 7.455, -8.234], [0.007, 7.152, -7.968], [-9.181, 11.819, -8.057], [-6.81, 11.61, -6.579], [-2.499, 6.959, -6.564], [-6.999, 6.928, -6.61], [2.391, 2.277, -6.577], [-2.134, 2.327, -6.513], [-11.598, 9.278, -4.92], [-2.32, 9.278, -4.92], [-6.959, 9.278, -4.92], [2.32, 4.639, -4.92], [-2.32, 4.639, -4.92], [-4.639, 9.278, -3.28], [0.0, 4.639, -3.28], [-4.639, 4.639, -3.28], [-9.278, 9.278, -3.28], [0.0, 0.0, -3.28], [-9.278, 6.959, -1.64], [0.0, 6.959, -1.64], [-4.639, 6.959, -1.64], [-9.278, 11.598, -1.64], [0.0, 2.32, -1.64], [-2.32, 6.959, 0.0], [2.32, 2.32, 0.0], [-2.32, 2.32, 0.0], [-6.959, 6.959, 0.0], [-6.959, 11.598, 0.0], [-2.32, 9.278, 1.64], [2.32, 4.639, 1.64], [-2.32, 4.639, 1.64], [-6.959, 9.278, 1.64], [-11.598, 9.278, 1.64], [0.0, 4.639, 3.28], [-9.278, 9.278, 3.28], [0.0, 0.0, 3.28], [-4.639, 4.639, 3.28], [-4.639, 9.278, 3.28], [0.0, 6.959, 4.92], [-9.278, 11.598, 4.92], [0.0, 2.32, 4.92], [-4.639, 6.959, 4.92], [-9.278, 6.959, 4.92], [2.304, 2.558, 6.498], [-6.968, 6.814, 6.727], [-6.944, 11.72, 6.529], [-2.305, 2.135, 6.522], [-2.35, 6.838, 6.52], [-11.679, 9.504, 8.041], [-2.045, 4.466, 8.122], [-7.015, 9.436, 8.133], [-2.341, 8.923, 8.375], [2.57, 4.654, 8.541], [-4.749, 9.497, 10.17], [-0.087, 5.017, 10.337], [-2.412, 2.552, 10.41], [-11.111, 11.214, 10.377], [-8.728, 13.353, 10.38], [-5.911, 6.788, 10.487], [-8.085, 10.085, 10.796], [-3.087, 5.977, 10.738], [-10.101, 7.728, 11.009], [-5.688, 3.929, 11.5], [0.172, 2.126, 11.877], [2.221, 4.236, 12.748], [-7.396, 7.558, 12.998], [-10.226, 10.086, 13.12], [-1.438, 5.045, 13.111], [-3.806, 9.235, 13.262], [-6.514, 10.912, 13.507], [-3.341, 2.425, 13.505], [-8.709, 13.11, 13.53], [-4.696, 5.618, 13.909], [-0.214, 2.049, 15.217], [-1.714, 8.104, 15.588], [-10.566, 12.269, 15.973], [-8.208, 9.495, 16.059], [0.657, 5.382, 16.012], [-8.922, 6.156, 16.099], [-5.406, 7.56, 16.037], [-11.588, 8.756, 16.107], [-2.817, 4.484, 16.136], [-4.949, 4.892, 18.784], [-1.385, 6.097, 18.758], [-7.497, 7.5, 18.84], [-3.89, 8.56, 18.814], [-10.082, 10.203, 18.843], [-6.538, 11.23, 18.811], [1.163, 3.423, 18.672], [-13.71, 9.361, 18.559], [-2.302, 2.414, 18.686]]}}], "notes_on_the_results": {"notes": ["in cell 1 the two interfaces together are rich in the semiconductor's anions, as the search could choose among a face's endings and add atoms; a real contact with fewer to draw on could have another barrier", "at electron barriers under 0.12 eV the Fermi level is inside r²SCAN's own conduction band, whose electrons may hold the barrier up", "in its cell the two crystals have mixed, so the interface isn't abrupt: the barrier there is that of the mixed layer found, and not of the contact's own crystal and face, and the interface energy includes the heat of that reaction, as far as this thin cell and short search let it go", "the search could add or remove atoms at the chemical potentials given, as if from a reservoir, and the interface energy includes what that gained; had the two crystals been their only source, with pure elements left over, the same cells would give −1.37 J/m², or less if those elements reacted in turn", "the calculated gap is 0.2 to 0.4 eV narrower than the measured one"]}, "run_times": ["structure search with the learned potential PET-MAD (123 atoms): 817 s on 16 vCPUs (AMD EPYC).", "r²SCAN relaxation in our DFT code (123 atoms): 286 s on 16 vCPUs (AMD EPYC).", "r²SCAN single point in our DFT code (123 atoms): 959 s on 16 vCPUs (AMD EPYC)."]}